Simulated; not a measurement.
{"formula": "CuHg2AlSe4", "space_group": "I-4", "property": "surface energy and band edges", "of": {"face": "(1 0 1)", "terminations": ["half a plane of Se, with Hg at 0.66 Å, Se at 1.52 Å and Al at 1.96 Å beneath it as cut", "half a plane of Se, with Hg at 0.65 Å, Se at 1.51 Å and Cu at 1.96 Å beneath it as cut"]}, "method": {"name": "r²SCAN+rVV10 on a slab, with HSE06 for the band edges that are marked so", "program": "dft", "known_error": "We haven't tested such a face's values against measurement."}, "notes": ["The surface stress is rough: in our test on one face of a metal, it went from 0.8 to 1.9 N/m with the mesh and the thickness.", "The cut leaves half of one plane on each side, and a face that ends in a whole plane can have very different values.", "The cut breaks 7.9 Hg–Se (2.66 to 2.68 Å), 1.3 Al–Se (2.40 Å) and 1.3 Cu–Se (2.39 Å) bonds per nm², for the two new faces together.", "The slab's two sides differ, so its energy and stress are their means, and any pair of numbers is in the order of the terminations.", "The slab is bare and stoichiometric. A learned potential (PET-OMat) chose its cut and starting positions, from which r²SCAN+rVV10 relaxed it, with its middle held. A reconstruction may have been missed.", "The values leave out spin–orbit coupling.", "The remaining notes are on the crystal's structure and ground state.", "r²SCAN+rVV10 puts Cu's and Ag's filled d levels too high, so such a compound's gap is typically 0.6 to 1.1 eV too narrow, and can close."], "caution": "Some of these results are doubtful; see the notes after them.", "values": {"mean_surface_energy_J_per_m2": 0.6, "ionisation_energy_eV": null, "electron_affinity_eV": null, "mean_tensile_surface_stress_averaged_over_directions_N_per_m": 0.3, "outer_atoms_move_out_from_slab_middle_A": [{"Se": 0.19}, {"Se": 0.12}]}, "structure": {"cell": {"a": 5.887, "c": 11.466}, "sites": [["Cu", "2a", 0, 0, 0], ["Hg", "2b", 0, 0, 0.5], ["Hg", "2c", 0, 0.5, 0.25], ["Al", "2d", 0, 0.5, 0.75], ["Se", "8g", 0.21, 0.2506, 0.8758]], "relaxed_in": "r²SCAN+rVV10", "starting_structure": "a calculated one from the Alexandria database", "slab": {"atoms": 64, "thickness_A": 20.9, "surface_cell": {"a": 7.08, "b": 10.93, "gamma": 101.6}}}, "ground_state": {"method": "r²SCAN+rVV10", "program": "dft", "energy_above_hull_meV_per_atom": 7, "magnetic_order": "none"}, "notes_on_the_results": {"notes": ["Once relaxed, the slab seems to have an electric field inside, which tilts its levels from one face to the other. So its levels are unreliable, and aren't given as values.", "Relaxing moves Hg atoms by up to 1.3 Å, so the values are of a face that has rearranged, and may no longer end as it was cut.", "The slab has no gap, because its faces have states of their own or charge passes between them. Moments or a larger reconstruction could open a gap and lower the energy.", "Another cut of this face, which the learned potential puts about as low or lower, wasn't calculated to the end or failed a check."]}, "run_times": {"this_property": ["The learned potential PET-OMat, first guess at the structure, which DFT may not use (8 atoms): 10 s on 4 vCPUs (Intel Xeon).", "The learned potential PET-OMat, screening and relaxations of candidate slabs, 3 runs (at most 128 atoms): from 85 s (1 face) to 4.8 min (14 faces) on 16 vCPUs (AMD EPYC), summing to 7.9 min.", "r²SCAN+rVV10 single point, 27 runs: from 11 s (8 atoms, 170 k-points) to 13 min (128 atoms, 20 k-points, cell with vacuum) on 16 vCPUs (AMD EPYC), summing to 65 min.", "r²SCAN+rVV10 single point (8 atoms, 144 k-points): 20 s on 4 vCPUs (AMD EPYC).", "r²SCAN+rVV10 relaxation in a fixed cell, 9 runs (cell with vacuum): from 72 s (40 atoms, 8 k-points, 6 steps) to 6.3 min (64 atoms, 24 k-points, 7 steps) on 16 vCPUs (AMD EPYC), summing to 26 min.", "r²SCAN+rVV10 single point with band energies (64 atoms, 10 k-points, bands at 22 k-points, cell with vacuum): 3.7 min on 16 vCPUs (AMD EPYC).", "r²SCAN+rVV10 single point with band energies, 2 runs (8 atoms, bands at 1 k-point): 10 s (75 k-points) and 14 s (5×5×5 k-mesh) on 4 vCPUs (AMD EPYC).", "HSE06 single point with band energies, 2 runs (8 atoms, 75 k-points): 18 s (bands at 1 k-point) and 31 s (bands at 3 k-points) on 16 vCPUs (AMD EPYC).", "HSE06 single point, 2 runs: 31 s (8 atoms, 75 k-points) and 15 min (40 atoms, 3 k-points, cell with vacuum) on 16 vCPUs (AMD EPYC).", "HSE06 single point (48 atoms, 6 k-points, cell with vacuum): 37 min on 32 vCPUs (AMD EPYC).", "Together these used 52 vCPU-hours.", "These runs were for 6 cuts of its faces together."]}}